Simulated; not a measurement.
{"material": "amorphous Sb₂₅Te₇₅", "nominal_atomic_percent": {"Sb": 25.0, "Te": 75.0}, "how_its_cells_were_made": "A learned potential (a NEP) cooled 6 melts of about 100 atoms (starting temperature 1200 K) at 0.7 to 2.1 K/ps, under 0.3 GPa, and another, PET-MAD, annealed them. VASP, in r²SCAN+rVV10 without spin, then relaxed each glass's atoms and volume at 0 K. The melts were cooled under a load, which was chosen to bring six trial glasses near their measured densities. So fast a quench leaves more disorder than a real glass has, and the composition may really crystallise or unmix.", "cell": "Number 6 of 6. One cell's values scatter about the glass's.", "atoms_in_the_cell": {"Sb": 26, "Te": 77}, "structure": {"method": "A learned potential's quench, last relaxed in r²SCAN+rVV10 by our DFT code.", "cubic_cell_side_angstrom": 15.421, "positions_angstrom": {"Sb": [[0.24, 14.43, 11.99], [0.67, 13.32, 0.64], [3.63, 11.31, 1.94], [7.42, 9.69, 0.91], [8.65, 4.4, 14.21], [2.67, 7.84, 9.98], [10.53, 14.99, 6.13], [12.72, 2.28, 8.13], [0.31, 6.91, 1.13], [11.81, 7.41, 0.43], [6.94, 14.76, 8.05], [6.49, 9.73, 9.13], [6.28, 6.51, 3.58], [1.53, 6.94, 5.76], [2.73, 1.98, 4.33], [14.34, 9.02, 8.4], [8.4, 0.58, 13.02], [10.61, 8.69, 8.83], [13.24, 0.88, 3.2], [12.56, 3.18, 15.38], [1.35, 3.49, 8.09], [6.06, 13.77, 15.28], [9.18, 1.92, 2.2], [4.07, 1.17, 11.07], [9.63, 11.23, 4.78], [3.66, 12.59, 10.24]], "Te": [[12.57, 8.58, 10.94], [9.97, 4.54, 1.41], [1.3, 13.43, 4.81], [11.5, 13.58, 3.94], [1.73, 15.1, 9.7], [7.2, 1.48, 0.05], [2.85, 6.67, 14.7], [13.58, 13.49, 14.75], [14.98, 12.13, 3.02], [8.39, 8.96, 6.18], [2.64, 10.77, 6.49], [4.76, 9.93, 11.32], [9.67, 13.6, 14.06], [0.08, 9.36, 5.62], [3.87, 8.24, 7.02], [14.54, 11.67, 11.54], [0.65, 11.25, 9.17], [12.56, 15.14, 10.78], [4.73, 2.6, 2.3], [7.09, 12.85, 4.12], [1.58, 10.27, 13.03], [7.78, 3.02, 9.55], [14.37, 2.77, 10.42], [14.89, 1.74, 14.31], [4.24, 14.1, 2.0], [0.89, 10.2, 0.28], [3.49, 0.68, 13.8], [2.53, 13.13, 13.24], [4.94, 11.05, 14.88], [6.71, 3.7, 3.97], [8.75, 4.88, 6.34], [8.41, 13.17, 1.36], [9.25, 7.02, 4.32], [1.14, 7.28, 12.61], [9.98, 9.27, 2.33], [2.4, 8.12, 3.13], [15.42, 0.42, 5.61], [13.79, 15.04, 8.04], [6.38, 3.07, 11.95], [6.43, 5.59, 7.65], [0.6, 6.19, 8.66], [12.37, 9.67, 14.23], [3.61, 5.7, 2.33], [9.94, 6.62, 12.97], [7.24, 6.99, 10.01], [13.45, 3.8, 2.65], [9.19, 12.27, 7.44], [2.21, 3.93, 11.8], [12.25, 9.84, 5.14], [4.01, 0.04, 5.95], [7.55, 8.12, 12.94], [12.29, 11.55, 0.85], [11.37, 0.63, 0.89], [4.3, 5.59, 10.67], [12.13, 7.08, 6.96], [11.8, 12.5, 10.89], [5.99, 10.12, 3.31], [9.17, 0.6, 9.43], [3.33, 4.13, 6.02], [13.46, 7.77, 2.71], [7.84, 0.03, 5.22], [4.96, 12.18, 7.63], [8.73, 11.22, 10.35], [5.44, 1.75, 7.78], [0.84, 4.46, 2.56], [13.09, 5.31, 11.01], [14.55, 3.49, 6.32], [11.26, 2.15, 4.98], [12.19, 10.94, 7.76], [8.41, 10.86, 13.18], [3.4, 3.65, 14.26], [13.88, 5.86, 14.45], [10.43, 2.61, 12.89], [11.23, 5.21, 8.98], [5.85, 14.26, 11.01], [0.58, 0.8, 1.22], [6.74, 6.89, 0.83]]}}, "density": {"method": "The volume that VASP's r²SCAN+rVV10 gave after the learned potential's quench.", "known_error": "It was about 4% under the measured density in 32 chalcogenide glasses and films.", "g_per_cm3": 5.88}, "thermal_conductivity": {"method": "Calculated by the harmonic theory of Allen and Feldman, in r²SCAN+rVV10 without spin, by our plane-wave PAW DFT code. That relaxed the cell's atoms again at its volume, to 0.003 eV/Å, and found its force constants by perturbation theory, at 300 eV and Γ. They were interpolated to 4×4×4 wavevectors. The long-ranged forces of the Born charges are left out in this cell, where the filled and empty levels at that k-point, which may be a defect's, lie within 0.5 eV, and the levels there are smeared by 0.05 eV. A mode's diffusivity sums its couplings to the others by the heat flux, and we gave that sum's delta function a Gaussian's standard deviation of 0.25 meV, which is four spacings of the lower half of the modes. The modes have Bose–Einstein statistics, and the structure is frozen at every temperature. Anharmonicity, the long free paths of sound waves, any electrons' heat and a film's interfaces are left out.", "known_error": "It usually reads low, and it failed its check on changes. For about 35 chalcogenide glasses and films at room temperature, it gave a median of about 0.75 of the measured value, and 0.6 to 1.15 for eight in ten. Most bulk selenides read about 0.7, as did Ge₂Sb₂Te₅, the best-measured film, while one laboratory's films and two Te-rich glasses mostly read high. It followed the changes among bulk Ge–Ga–Se glasses, but among like tellurides it did worse than assuming none. Other temperatures are unchecked, and many such glasses soften or crystallise below 600 K.", "cautions": ["Some of these results are doubtful; see the notes after them."], "at_300_k_w_per_m_k": 0.162, "along_x_y_and_z_at_300_k_w_per_m_k": [0.153, 0.184, 0.148], "by_temperature_w_per_m_k": {"100 K": 0.151, "150 K": 0.157, "200 K": 0.16, "250 K": 0.161, "300 K": 0.162, "400 K": 0.162, "500 K": 0.163, "600 K": 0.163}, "notes_on_the_results": {"cautions": ["In this cell, some interpolated modes away from Γ are imaginary, and are left out."]}}, "notes_on_the_results": {"remarks": ["3 of the 6 melts showed Bragg peaks at first, and ended amorphous only when cooled again, faster."]}, "run_times": ["r²SCAN+rVV10 relaxation, perturbation theory and Allen–Feldman sums in our DFT code (103 atoms): 3,404 s on 16 vCPUs (AMD EPYC)."]}